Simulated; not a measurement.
{"reaction": "Ca(acac)2 + H2O → Ca(OH)(acac) + Hacac", "what": "Exchange of acac in bis(acetylacetonato)calcium with H2O, in the gas", "ligands": {"acac": "acetylacetonato", "OH": "hydroxo"}, "about": "Each species is calculated as one uncharged molecule in vacuum, in its lowest form found, whatever its form in a real solid, liquid or vapour. Molecules are chosen to fill series, and some have never been made.", "series": ["Exchange of acac in M(acac)2 with H2O, in the gas", "Exchange of X in CaX2 with H2O, in the gas"], "method": {"program": "The DFT code, in Gaussian basis sets, with all electrons and scalar relativity (X2C).", "structures": "Shapes, conformers and spins were searched with the learned potential OrbMol-v2. The lowest few of each spin were then relaxed in PBE0-D3(BJ), which also gave the harmonic vibrations. That used x2c-TZVPPall on C and H, and the energies' basis on other atoms.", "energies": "Single points on those structures, each with a search for lower electronic states, in x2c-TZVPPall (quadruple zeta from K on) with added diffuse functions, and with no counterpoise correction. Open shells are unrestricted, and so is a singlet where that lowers it. Each species has the spin that is lowest in ωB97M-V, which is the main method. ωB97M(2) is a double hybrid.", "CCSD(T)": "On restricted Hartree–Fock orbitals, in x2c-TZVPPall, plus MP2's change on going to x2c-QZVPPall with added diffuse functions. Hf to Hg instead have cc-pwCVTZ-PP and cc-pwCVQZ-PP, with core potentials. The valence is correlated, with any shells just under it, and the rest is frozen. It isn't extrapolated to a complete basis.", "thermal_terms": "An ideal gas at 1 bar, of rigid rotors with PBE0-D3(BJ)'s unscaled harmonic vibrations. The entropy of modes under about 100 cm⁻¹ is damped by Grimme's formula. Only one conformer counts, so entropies and free energies of floppy molecules are rough. All the methods share these terms, and the spin–orbit shift.", "charges_and_bond_orders": "Intrinsic charges and spin populations come from the DFT code's own form of intrinsic atomic orbitals, and bond orders are Wiberg–Mayer indices in similar orbitals.", "spin_orbit_coupling": "Only degenerate radicals' first-order lowering is counted, from their PBE0 orbitals, or for a free atom from the DFT code's built-in PBE atom."}, "check_against_measurements": "This reaction counts as unchecked, as the check had too few cases like it. On 30 measured exchange enthalpies (nearly all the mean, per ligand, of replacing all of a centre's halides, methyls or hydrides with HF or water), ωB97M-V is off by a mean of 5 kJ/mol (11%), and passes the marks that were set beforehand.", "check_of_the_search": "Of 139 random reactions that were searched again, with 2.5 times the effort and other random starts, 0 of 263 species and 2 of 32 saddles came out over 4 kJ/mol lower. The largest fall in a barrier was 41 kJ/mol (13%). The reaction enthalpies moved by a mean of 0.1 kJ/mol (0.04%). That leaves out 1 whose repeat hadn't ended.", "products_less_reactants": {"enthalpy_at_298_K_kJ_per_mol": {"ωB97M-V": 126.5, "PBE0-D3(BJ)": 124.8, "r²SCAN-D4": 123.6, "ωB97M(2)": 128.2, "CCSD(T)": 134.6}, "agreement": "The 5 values agree on its sign. They span 11 kJ/mol, or 9% of ωB97M-V's.", "its_parts_kJ_per_mol": {"ωB97M-V electronic energy": 127.1, "spin–orbit shift": 0.0, "PBE0-D3(BJ) zero-point energy": 3.9, "heating to 298 K": -4.5}, "PBE0-D3(BJ)_entropy_at_298_K_J_per_mol_K": 51, "ωB97M-V_Gibbs_energy_at_1_bar_kJ_per_mol": {"298 K": 111, "500 K": 100, "700 K": 88}, "D3(BJ)_dispersion's_part_of_PBE0's_value_kJ_per_mol": 5.0}, "barrier": {"path": "One step, in the reactant's spin, in which one molecule of the co-reactant binds to the centre, and passes a hydrogen to the leaving ligand's donor atom. No other mechanism was searched, and one may be faster. Any complex of the two reactants isn't calculated here. Where a Lewis acid meets a base such as NH3 or H2O, the barrier from their complex can be higher by 100 kJ/mol or more.", "no_result": "In 32 tries the learned potential OrbMol-v2 found no saddle point that joins these reactants and products. That doesn't show that there is none."}, "species": [{"species": "Ca(acac)2", "name": "bis(acetylacetonato)calcium", "formula": "C10H14CaO4", "spin": "singlet", "starts_relaxed": {"by the learned potential": 32, "by DFT, until clearly higher": 2}, "in_PBE0-D3(BJ)": {"bonds_to_the_centre": [{"ligand": "acac", "count": 2, "binds": "by 2 of its 2 possible donor atoms", "distances_Å": {"Ca–O": [2.22, 2.22]}, "sum_of_those_bonds'_orders": 0.33, "ligand's_intrinsic_charge_e": -0.91}], "angles_degrees": {"O–Ca–O": [80, 126]}, "centre's_charge_e": {"intrinsic": 1.81, "Bader": 1.67}, "dipole_moment_D": 0.0, "highest_filled_level_eV": -6.45, "orbital_gap_eV": 5.26, "zero_point_energy_kJ_per_mol": 589.2, "entropy_at_298_K_J_per_mol_K": 569, "strongest_harmonic_infrared_bands_[cm⁻¹,km/mol]": [[443, 241], [1450, 541], [1513, 670], [1566, 815], [1650, 1375]], "atoms_Å": "Ca 0.000 0.000 0.000; C -2.533 2.264 3.012; C -1.929 1.076 2.319; O -1.151 1.328 1.357; C -2.262 -0.208 2.778; C -1.790 -1.417 2.246; C -2.256 -2.704 2.866; O -0.992 -1.525 1.273; H -3.089 2.855 2.282; H -1.729 2.900 3.390; H -3.192 1.988 3.833; H -2.943 -0.270 3.614; H -1.386 -3.268 3.209; H -2.939 -2.551 3.699; H -2.746 -3.310 2.101; C 4.321 0.284 -1.365; C 2.826 0.203 -1.493; O 2.178 0.135 -0.411; C 2.262 0.210 -2.777; C 0.892 0.142 -3.073; C 0.467 0.161 -4.514; O -0.035 0.064 -2.219; H 4.579 1.161 -0.768; H 4.678 -0.591 -0.817; H 4.827 0.339 -2.327; H 2.943 0.272 -3.614; H -0.203 1.009 -4.674; H 1.306 0.227 -5.203; H -0.108 -0.742 -4.726"}}, {"species": "H2O", "name": "water", "formula": "H2O", "smiles": "O", "spin": "singlet"}, {"species": "Ca(OH)(acac)", "name": "(acetylacetonato)(hydroxo)calcium", "formula": "C5H8CaO3", "spin": "singlet", "starts_relaxed": {"by the learned potential": 32, "by DFT, until clearly higher": 1}, "in_PBE0-D3(BJ)": {"bonds_to_the_centre": [{"ligand": "OH", "count": 1, "distances_Å": {"Ca–O": 2.014}, "bond_order": 0.37, "relaxed_force_constant_N_per_m": 244, "ligand's_intrinsic_charge_e": -0.95}, {"ligand": "acac", "count": 1, "binds": "by 2 of its 2 possible donor atoms", "distances_Å": {"Ca–O": [2.227, 2.227]}, "sum_of_those_bonds'_orders": 0.31, "ligand's_intrinsic_charge_e": -0.91}], "angles_degrees": {"O–Ca–O": [80, 140]}, "centre's_charge_e": {"intrinsic": 1.86, "Bader": 1.66}, "dipole_moment_D": 2.68, "highest_filled_level_eV": -6.63, "orbital_gap_eV": 5.37, "zero_point_energy_kJ_per_mol": 326.9, "entropy_at_298_K_J_per_mol_K": 441, "strongest_harmonic_infrared_bands_[cm⁻¹,km/mol]": [[596, 335], [1449, 300], [1511, 336], [1566, 423], [1657, 599]], "atoms_Å": "Ca 0.000 0.000 0.000; O -0.516 1.031 -1.651; H -0.755 1.521 -2.430; C -0.005 -0.157 4.545; C 0.275 -0.609 3.140; O -0.128 0.156 2.218; C 0.949 -1.824 2.949; C 1.288 -2.392 1.711; C 2.011 -3.708 1.699; O 1.032 -1.886 0.582; H 0.367 -0.850 5.296; H -1.083 -0.033 4.669; H 0.447 0.825 4.700; H 1.233 -2.373 3.835; H 2.953 -3.591 1.158; H 2.211 -4.093 2.697; H 1.415 -4.435 1.143"}}, {"species": "Hacac", "name": "acetylacetone (enol)", "formula": "C5H8O2", "smiles": "CC(=O)/C=C(/C)O", "spin": "singlet"}], "run_times": ["search over shapes, conformers and spins, with the learned potential OrbMol-v2, 4 runs (3 to 29 atoms): 13 to 168 s each on 4 vCPUs (AMD EPYC).", "PBE0-D3(BJ) relaxations and vibrations, in the DFT code (29 atoms): 300 s on 16 vCPUs (AMD EPYC).", "single points in four functionals, with PBE0's charges and bond orders, in the DFT code (29 atoms): 166 s on 16 vCPUs (AMD EPYC).", "PBE0-D3(BJ) relaxations and vibrations, in the DFT code, 2 runs (3 to 15 atoms): 7 to 47 s each on 4 vCPUs (AMD EPYC).", "single points in four functionals, with PBE0's charges and bond orders, in the DFT code, 2 runs (3 to 15 atoms): 13 to 66 s each on 4 vCPUs (AMD EPYC).", "PBE0-D3(BJ) relaxations and vibrations, in the DFT code (17 atoms): 154 s on 8 vCPUs (AMD EPYC).", "single points in four functionals, with PBE0's charges and bond orders, in the DFT code (17 atoms): 134 s on 8 vCPUs (AMD EPYC).", "CCSD(T) in a triple-zeta basis, and MP2 in a quadruple-zeta one, in the DFT code (29 atoms): 45 s on one H200.", "CCSD(T) in a triple-zeta basis, and MP2 in a quadruple-zeta one, in the DFT code (3 atoms): 3 s on 4 vCPUs (AMD EPYC).", "CCSD(T) in a triple-zeta basis, and MP2 in a quadruple-zeta one, in the DFT code, 2 runs (15 to 17 atoms): 54 to 444 s each on 16 vCPUs (AMD EPYC).", "search for the saddle point, with the learned potential OrbMol-v2 (32 atoms): 1,294 s on 4 vCPUs (AMD EPYC)."]}